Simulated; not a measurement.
{"formula": "ErAlGe", "space_group": "Cmcm", "property": "orbital make-up of the electronic states", "method": {"name": "r²SCAN, with Löwdin's projections of the states", "program": "our DFT code", "known_error": "In our tests on 61 crystals, our DFT code and VASP agreed within 0.05 eV on a centre and 1 point on a share nine times in ten, but another choice of orbitals often changes a share by 10 to 60% of itself, and typically moves a centre by 0.1 eV, or by 0.3 for an early metal's d and 0.7 for a metal's p."}, "notes": ["Our DFT code projects the states on free atoms' orbitals, made orthogonal by Löwdin's method, and our own script averages over energy, so counts and shares are approximate.", "A shell's centre is the mean energy of the middle 80% of its filled states, over all its element's atoms, and its marks are the means around their 10% and 90% points. Its count includes its share of the bonds, so a formally empty shell has one too.", "Energies are from the Fermi level, and states are counted down to −17 eV. A shell may have gaps between its marks, so its centre is a mean and needn't be a level. Weight in a distant band can pull a mark far out, and the centre too.", "Densities of states are of both spins, and are converged to about 5%, except beside narrow peaks and in dips. Those at the Fermi level are averaged over about 0.1 eV, so beside a steep edge they take in its tail.", "The rest of the states lies in shells that aren't named, such as most elements' outer s, or in no orbital, as between the atoms. Most metals' empty p shells aren't projected on, so their neighbours' counts and shares take in part of that weight.", "The d shell of Er is wide enough to take in part of the neighbours' states, so its weight in the filled states and at the Fermi level can be too high.", "The remaining notes are on the crystal's structure and ground state.", "Er is calculated as trivalent, with its 4f electrons held in the core, so their moment and levels are left out. Its PAW file is pslibrary's, regenerated with an added f projector that was set by agreement with VASP."], "values": {"filled_shells": {"Er 5d": {"electrons_per_atom": 2.2, "centre_eV": -2.54, "lower_mark_eV": -7.5, "upper_mark_eV": -0.5}, "Al 3p": {"electrons_per_atom": 2.0, "centre_eV": -4.08, "lower_mark_eV": -9.8, "upper_mark_eV": -1.2}, "Ge 4s": {"electrons_per_atom": 1.3, "centre_eV": -8.86, "lower_mark_eV": -10.8, "upper_mark_eV": -4.1}, "Ge 4p": {"electrons_per_atom": 3.0, "centre_eV": -3.08, "lower_mark_eV": -6.2, "upper_mark_eV": -0.9}}, "states_at_the_fermi_level_per_eV_per_atom": 0.25, "mean_states_per_eV_per_atom_in_ranges_from_the_fermi_level": {"−1.5 to 0 eV": 0.42, "−0.3 to 0 eV": 0.29, "0 to 0.3 eV": 0.23, "0 to 1.5 eV": 0.36}, "shares_at_the_fermi_level_percent": {"Er 5d": 46, "Ge 4p": 28, "Al 3p": 12, "Ge 4s": 2, "the rest": 12}, "states_at_the_fermi_level_per_eV_per_atom_of_its_element": {"Er 5d": 0.35, "Al 3p": 0.087, "Ge 4s": 0.017, "Ge 4p": 0.21}}, "structure": {"cell": {"a": 4.01, "b": 10.333, "c": 5.695}, "sites": [["Er", "4c", 0, 0.3104, 0.25], ["Al", "4a", 0, 0, 0], ["Ge", "4c", 0, 0.6071, 0.25]], "relaxed_in": "r²SCAN", "starting_structure": "a calculated one from the Materials Project"}, "ground_state": {"method": "r²SCAN", "program": "our DFT code", "energy_above_hull_meV_per_atom": 0, "magnetic_order_without_4f_moments": "none"}, "notes_on_the_results": {"notes": ["Within 1.5 eV of the Fermi level the density of states, per eV and atom and averaged over about 0.1 eV, is highest (0.68) at the lower end of that range. Within 1.5 eV of the Fermi level it is lowest (0.20) at +0.45 eV."]}, "run_times": {"this_property": ["Our DFT code, r²SCAN single point with density of states (6 atoms, 600 k-points, 3,888-point k-mesh for the density of states): 17 s on 16 vCPUs (AMD EPYC)."]}}